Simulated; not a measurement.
{"material": "amorphous Y₂Zr₂O₇ on 4H-SiC", "family": "amorphous insulators on GaN and silicon carbide", "design": {"channel": "4H-SiC", "host": "Zr", "guest": "Y", "share": 0.5, "nitrogen": 0}, "what": "one cell of amorphous Y₂Zr₂O₇", "formula": "Y18Zr18O63", "method": "Quenched from the melt with the learned potential PET-MAD, which also gave the vibrations, and relaxed with its cell in r²SCAN (our DFT code). The gap with vibrations is from one snapshot, so its difference from the gap at rest is noisy. A gap is at Γ. It passes over one filled level for every 20 anions, and up to as many empty ones that are spread over fewer than ten atoms. The optical permittivity is from r²SCAN in VASP.", "check_against_measurements": {"summary": "Barriers for holes were compared with 18 photoemission values from three groups, mostly of simple oxides on GaN. A change of insulator within one group's values was 0.63 eV off, against 1.03 eV for predicting no change, but among the metal oxides alone it was hardly better than predicting no change. Barriers for electrons failed the same check (1.6 eV off, no better than no change), and oxynitrides, the interface's own dipole and the other properties are unchecked.", "properties": {"barrier for holes": {"bar": "missed, with an error in a change of 0.63 eV, where 0.5 was allowed and predicting no change gives 1.03", "least_change_taken_as_resolved": "0.65 eV"}}, "failed": {"barrier for electrons": "an error in a change of 1.63 eV, against a bar of 0.50 and 1.60 for predicting no change"}}, "known_limit": "Against 12 measured cases on GaN and SiC, ten of this method's conduction edges were within about 0.8 eV, as often high as low. MgO's was about 3 eV too low, and that of an oxide of Al and Ti 1.5 eV too high. So a change in the barrier for electrons between insulators was no better than predicting none.", "caveats": ["By our own rule, a cell is partly crystallised if its cations' strongest Bragg peak is over half a perfect crystal's. Glassy ones have 0.15 to 0.4 of it, and some lie between.", "The hybrid's gaps of these glasses can miss those of real films by about 2 eV either way. Silica's is 9.9 eV against a measured 8.9 (Afanas'ev and Stesmans, 2000), and MgO's barriers on GaN are 2.3 eV for holes and 0.1 for electrons, against a measured 1.2 and 2.8 (Supardan and colleagues, 2019)."], "quench_ps": 13.8, "partly_crystallised": false, "density_g_cm3": 5.273, "optical_permittivity_zz": 4.245, "gap_ev": {"r2scan": 4.077, "hse06": 5.142, "dielectric_dependent_pbe0": 5.773, "dielectric_dependent_pbe0_with_vibrations": 5.499}, "cations": {"Y": {"anions_around": 6.944, "median_bond_angstrom": 2.312}, "Zr": {"anions_around": 6.444, "median_bond_angstrom": 2.126}}, "largest_force_left_ev_angstrom": 0.217, "structure_from_learned_potential": {"lattice_angstrom": [[11.107, 0.0, 0.0], [0.0, 11.107, 0.0], [0.0, 0.0, 11.107]], "sites_fractional": [["Y", 0.908, 0.7959, 0.9325], ["O", 0.59, 0.4557, 0.8822], ["O", 0.0179, 0.207, 0.2228], ["Zr", 0.5776, 0.1518, 0.729], ["Y", 0.344, 0.955, 0.2408], ["Zr", 0.152, 0.9766, 0.9989], ["Zr", 0.6839, 0.7054, 0.6376], ["Y", 0.9602, 0.0141, 0.2456], ["O", 0.422, 0.302, 0.0301], ["O", 0.0594, 0.1547, 0.9869], ["O", 0.3393, 0.3884, 0.4971], ["Zr", 0.3896, 0.412, 0.883], ["O", 0.6923, 0.731, 0.3187], ["O", 0.0129, 0.5521, 0.627], ["O", 0.3785, 0.5112, 0.7266], ["Zr", 0.77, 0.2268, 0.4974], ["Zr", 0.6042, 0.9689, 0.5077], ["O", 0.9076, 0.7997, 0.7415], ["Y", 0.6699, 0.8408, 0.1567], ["Zr", 0.4275, 0.1175, 0.0081], ["O", 0.1169, 0.055, 0.6472], ["O", 0.2263, 0.6023, 0.5089], ["O", 0.0497, 0.6651, 0.0244], ["O", 0.4715, 0.0469, 0.6074], ["Zr", 0.9543, 0.5059, 0.4696], ["Y", 0.1963, 0.4645, 0.6543], ["O", 0.9354, 0.078, 0.8001], ["O", 0.8172, 0.2846, 0.0341], ["Zr", 0.8368, 0.8004, 0.4109], ["Y", 0.0328, 0.486, 0.9111], ["Y", 0.1425, 0.7924, 0.3861], ["O", 0.8576, 0.4976, 0.2687], ["O", 0.5574, 0.9539, 0.3252], ["O", 0.1596, 0.5996, 0.8093], ["Y", 0.4132, 0.241, 0.3753], ["Y", 0.6762, 0.5345, 0.3526], ["O", 0.7759, 0.2365, 0.3047], ["Y", 0.1728, 0.2747, 0.0968], ["O", 0.5763, 0.5858, 0.5433], ["O", 0.3693, 0.5402, 0.0161], ["Y", 0.085, 0.7395, 0.6839], ["O", 0.8058, 0.6972, 0.0857], ["O", 0.1328, 0.8535, 0.8629], ["O", 0.9967, 0.8345, 0.511], ["O", 0.2614, 0.8557, 0.0811], ["Zr", 0.0865, 0.1864, 0.8047], ["Zr", 0.8907, 0.3278, 0.1854], ["O", 0.5998, 0.1609, 0.4365], ["O", 0.4888, 0.0334, 0.8473], ["O", 0.7648, 0.028, 0.15], ["O", 0.4881, 0.1609, 0.2013], ["O", 0.0303, 0.4352, 0.1096], ["Zr", 0.6474, 0.1073, 0.2598], ["O", 0.814, 0.6377, 0.5027], ["O", 0.6848, 0.175, 0.8695], ["Zr", 0.1256, 0.185, 0.5132], ["Y", 0.7676, 0.3532, 0.8375], ["O", 0.4506, 0.2787, 0.7583], ["O", 0.3372, 0.8127, 0.3673], ["O", 0.6489, 0.707, 0.8137], ["O", 0.7937, 0.9786, 0.3776], ["O", 0.2512, 0.0815, 0.8709], ["O", 0.6164, 0.5179, 0.1433], ["O", 0.9762, 0.9445, 0.0518], ["O", 0.5384, 0.8167, 0.5999], ["O", 0.9535, 0.7887, 0.2681], ["Zr", 0.5536, 0.8598, 0.9008], ["O", 0.2752, 0.0966, 0.1031], ["Y", 0.8351, 0.0874, 0.9687], ["Y", 0.3147, 0.9647, 0.7191], ["O", 0.75, 0.8584, 0.5681], ["Y", 0.264, 0.7083, 0.9485], ["O", 0.1747, 0.2726, 0.662], ["Y", 0.501, 0.4168, 0.6119], ["O", 0.1397, 0.9547, 0.2813], ["O", 0.5597, 0.7351, 0.033], ["O", 0.3616, 0.5752, 0.2809], ["Zr", 0.9597, 0.6266, 0.1733], ["O", 0.2628, 0.128, 0.4176], ["O", 0.6705, 0.3061, 0.6503], ["Zr", 0.4456, 0.4573, 0.1722], ["O", 0.5096, 0.9641, 0.0704], ["O", 0.5329, 0.3995, 0.3342], ["O", 0.8312, 0.5333, 0.9087], ["O", 0.3905, 0.8113, 0.8355], ["O", 0.2928, 0.3503, 0.2452], ["O", 0.8089, 0.4012, 0.4821], ["O", 0.0736, 0.5925, 0.3295], ["Y", 0.9101, 0.9818, 0.6361], ["O", 0.0893, 0.3761, 0.4543], ["O", 0.248, 0.822, 0.6025], ["Y", 0.3911, 0.712, 0.5189], ["O", 0.2043, 0.3577, 0.9026], ["O", 0.9659, 0.3304, 0.805], ["Zr", 0.667, 0.5898, 0.9784], ["O", 0.9383, 0.1528, 0.5065], ["O", 0.7343, 0.9067, 0.9402], ["Zr", 0.2326, 0.4836, 0.3667], ["O", 0.7196, 0.0779, 0.6178]]}, "structure_after_r2scan": {"lattice_angstrom": [[10.828, 0.047, -0.179], [0.047, 11.784, -0.372], [-0.179, -0.372, 10.505]], "sites_fractional": [["Y", 0.9239, 0.7965, 0.9644], ["O", 0.5943, 0.4581, 0.8996], ["O", 0.0377, 0.1796, 0.2582], ["Zr", 0.5559, 0.1457, 0.6972], ["Y", 0.3604, 0.992, 0.2177], ["Zr", 0.1576, 0.994, 0.9455], ["Zr", 0.7279, 0.7171, 0.6738], ["Y", 0.0388, 0.9765, 0.2671], ["O", 0.416, 0.2928, 0.0014], ["O", 0.0748, 0.1608, 0.9546], ["O", 0.2581, 0.3591, 0.4549], ["Zr", 0.4101, 0.4131, 0.8754], ["O", 0.6835, 0.7605, 0.3416], ["O", 0.0105, 0.5056, 0.6499], ["O", 0.4001, 0.5023, 0.7051], ["Zr", 0.7746, 0.2555, 0.5397], ["Zr", 0.5714, 0.8883, 0.4959], ["O", 0.8945, 0.7032, 0.7754], ["Y", 0.6705, 0.866, 0.1633], ["Zr", 0.4927, 0.1268, 0.0002], ["O", 0.0826, 0.0487, 0.48], ["O", 0.2204, 0.5815, 0.5075], ["O", 0.0525, 0.6426, 0.0261], ["O", 0.4649, 0.0265, 0.5705], ["Zr", 0.9216, 0.5007, 0.4839], ["Y", 0.2124, 0.4423, 0.6484], ["O", 0.9094, 0.0691, 0.7758], ["O", 0.8403, 0.2554, 0.0649], ["Zr", 0.8683, 0.7878, 0.3962], ["Y", 0.0216, 0.5019, 0.8679], ["Y", 0.1866, 0.7459, 0.3932], ["O", 0.8328, 0.482, 0.2776], ["O", 0.5575, 0.9643, 0.3208], ["O", 0.1818, 0.6051, 0.797], ["Y", 0.4151, 0.2795, 0.3495], ["Y", 0.6589, 0.572, 0.3725], ["O", 0.7906, 0.2398, 0.3423], ["Y", 0.2078, 0.2806, 0.0458], ["O", 0.5997, 0.6065, 0.5843], ["O", 0.37, 0.5478, 0.0066], ["Y", 0.0804, 0.7271, 0.6866], ["O", 0.8051, 0.7065, 0.1083], ["O", 0.1026, 0.8319, 0.8656], ["O", 0.0065, 0.8275, 0.5249], ["O", 0.2451, 0.8877, 0.0729], ["Zr", 0.0466, 0.1932, 0.7639], ["Zr", 0.9161, 0.3118, 0.2256], ["O", 0.5697, 0.2537, 0.4792], ["O", 0.4837, 0.0328, 0.8269], ["O", 0.7377, 0.0496, 0.1578], ["O", 0.5156, 0.1657, 0.2088], ["O", 0.0546, 0.4258, 0.1591], ["Zr", 0.664, 0.1098, 0.312], ["O", 0.8276, 0.6483, 0.5055], ["O", 0.6504, 0.1707, 0.901], ["Zr", 0.1262, 0.2121, 0.4455], ["Y", 0.7577, 0.3397, 0.9025], ["O", 0.448, 0.2792, 0.7265], ["O", 0.4423, 0.7795, 0.4589], ["O", 0.6502, 0.6871, 0.8409], ["O", 0.8532, 0.9553, 0.3565], ["O", 0.1753, 0.0419, 0.7596], ["O", 0.5917, 0.5548, 0.1703], ["O", 0.9935, 0.9676, 0.0501], ["O", 0.5693, 0.828, 0.6863], ["O", 0.9992, 0.7817, 0.255], ["Zr", 0.5436, 0.8546, 0.8877], ["O", 0.2985, 0.1038, 0.0488], ["Y", 0.8343, 0.0742, 0.9748], ["Y", 0.2608, 0.9856, 0.5714], ["O", 0.7617, 0.8576, 0.567], ["Y", 0.2509, 0.7123, 0.969], ["O", 0.1666, 0.2517, 0.6358], ["Y", 0.5558, 0.4209, 0.6031], ["O", 0.2278, 0.9133, 0.3421], ["O", 0.5549, 0.7498, 0.0486], ["O", 0.2722, 0.6137, 0.2555], ["Zr", 0.9457, 0.5909, 0.1635], ["O", 0.2829, 0.14, 0.3642], ["O", 0.6869, 0.2932, 0.7027], ["Zr", 0.4125, 0.5204, 0.1897], ["O", 0.508, 0.9636, 0.0574], ["O", 0.489, 0.4662, 0.3729], ["O", 0.8395, 0.5094, 0.9933], ["O", 0.3867, 0.7722, 0.8399], ["O", 0.3002, 0.3843, 0.2121], ["O", 0.7566, 0.43, 0.5163], ["O", 0.0287, 0.5949, 0.3542], ["Y", 0.9016, 0.0036, 0.5755], ["O", 0.0288, 0.3699, 0.4061], ["O", 0.2423, 0.8072, 0.6002], ["Y", 0.4046, 0.6924, 0.6422], ["O", 0.2066, 0.3812, 0.8713], ["O", 0.9438, 0.3318, 0.8229], ["Zr", 0.6628, 0.6059, 0.0034], ["O", 0.942, 0.2009, 0.5775], ["O", 0.7431, 0.897, 0.9466], ["Zr", 0.179, 0.4753, 0.3396], ["O", 0.71, 0.0889, 0.538]]}, "run_times": ["r²SCAN and HSE06 on the channel's crystal in our DFT code (8 atoms): 8 s on 16 vCPUs (Intel Xeon).", "melt, quench and vibrations of the glass with PET-MAD, 6 runs (99 atoms): 1,968 to 2,516 s each on 4 vCPUs (AMD EPYC).", "r²SCAN relaxation of the glass in our DFT code, 6 runs (99 atoms): 97 to 996 s each on 16 vCPUs (AMD EPYC, Intel Xeon).", "levels of the glass in our DFT code, once with HSE06 and twice with dielectric-dependent PBE0, 6 runs (99 atoms): 216 to 471 s each on 16 vCPUs (AMD EPYC, Intel Xeon).", "melt and quench of the insulator on the channel with PET-MAD, 10 runs (268 atoms): 637 to 2,072 s each on 16 vCPUs (AMD EPYC, Intel Xeon).", "r²SCAN relaxation of the stack in our DFT code, 10 runs (364 atoms): 155 to 815 s each on 16 vCPUs (AMD EPYC, Intel Xeon)."]}